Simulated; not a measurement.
{"formula": "CuZnCr4Te8", "space_group": "F-43m", "property": "relaxed structure and formation energy", "method": {"name": "r²SCAN+rVV10", "program": "dft"}, "notes": ["A learned potential took the relaxation's first steps, and DFT finished it. No distortion of lower symmetry was looked for, except any that an order of spins or orbitals brings, so the crystal may be unstable against one.", "The values with spin–orbit coupling rest on a further run, with no atom moved and the spins started along c. All the others leave it out.", "The hull is built from a list of measured and predicted phases of these elements, in the same method. Most of those were relaxed by a learned potential and then loosely by DFT, which in a few left the potential's cell as it was.", "In our tests the cohesive energies of 22 transition metals missed by 0.4 eV per atom on average, and a compound carries its elements' errors in proportion.", "The states at the Fermi level are averaged over about 0.1 eV.", "A label such as Te1 counts that element's sites, in the structure's order.", "Our list of phases has no other structure of this formula, so none was compared.", "r²SCAN+rVV10 can give a metal moments that are too large, or that the real one lacks, and can choose the wrong order."], "values": {"formation_energy_eV_per_atom": -0.435, "energy_above_hull_meV_per_atom": 1, "cohesive_energy_eV_per_atom": 3.35, "band_gap_eV": 0.0, "states_at_fermi_level_per_eV_per_atom": 0.24, "unenhanced_sommerfeld_coefficient_mJ_per_K2_per_mol_of_atoms": 0.57, "density_g_per_cm3": 6.35, "volume_Å3_per_atom": 25.37, "magnetic_order": "ferromagnetic", "kind_of_order_is_decided_in_this_method": true, "net_moment_μB_per_formula_unit": 11.51, "formation_energy_with_spin_orbit_eV_per_atom": -0.431, "band_gap_with_spin_orbit_eV": 0.0, "states_at_fermi_level_with_spin_orbit_per_eV_per_atom": 0.21, "dimensions_of_bonding": 3, "is_polar": false, "nearest_neighbours_Å": {"Cu–Te": 2.56, "Zn–Te": 2.61, "Cr–Te": 2.72}, "neighbours": {"Cu": "4 Te at 2.56 Å [CuTe₄ tetrahedron]", "Zn": "4 Te at 2.61 Å [ZnTe₄ tetrahedron]", "Cr": "6 Te (3 at 2.72 and 3 at 2.73 Å) [CrTe₆ octahedron, angles 85 to 94°]", "Te1": "1 Zn at 2.61 Å and 3 Cr at 2.73 Å", "Te2": "1 Cu at 2.56 Å and 3 Cr at 2.72 Å"}, "shortest_distances_of_other_pairs_Å": {"Cr–Cr": 3.92}, "lowest_mixture_of_other_formulas": [{"formula": "CuCr2Te4", "space_group": "Fd-3m", "share_of_atoms": 0.5, "formation_energy_eV_per_atom": -0.391, "structure_is_from": "the Materials Project"}, {"formula": "ZnCr2Te4", "space_group": "Fd-3m", "share_of_atoms": 0.5, "formation_energy_eV_per_atom": -0.48, "structure_is_by_analogy": true}], "energy_above_that_mixture_meV_per_atom": 1}, "structure": {"cell": {"a": 11.242}, "sites": [["Cu", "4a", 0, 0, 0], ["Zn", "4c", 0.25, 0.25, 0.25], ["Cr", "16e", 0.6267, 0.6267, 0.6267], ["Te", "16e", 0.384, 0.384, 0.384], ["Te", "16e", 0.8686, 0.8686, 0.8686]], "relaxed_in": "r²SCAN+rVV10", "before_relaxation": {"source": "a guess, made by putting other elements into another crystal's structure, and relaxing or resizing it with learned potentials", "space_group": "F-43m", "cell": {"a": 11.318}, "sites": [["Cu", "4a", 0, 0, 0], ["Zn", "4c", 0.25, 0.25, 0.25], ["Cr", "16e", 0.6268, 0.6268, 0.6268], ["Te", "16e", 0.3841, 0.3841, 0.3841], ["Te", "16e", 0.8683, 0.8683, 0.8683]]}}, "notes_on_the_results": {"notes": ["Through its 4 Te, Cu shares corners with 12 Cr. Through its 4 Te, Zn shares corners with 12 Cr. Through its 6 Te, Cr shares edges with 6 Cr, and corners with 3 Cu and 3 Zn.", "The formation energy is relative to fcc Cu, hcp Zn, antiferromagnetic bcc Cr and trigonal Te.", "The relaxed crystal is itself among the listed phases, one built by analogy with a form of CuZnCr₄Se₈."], "on_the_method": {"known_error": "On compounds with a large volume per atom in our tests, it missed measured formation enthalpies by 0.06 eV per atom and volumes by 1.7% on average. Its competing phases and elements may have used any of our builds. Put on one zero, their energies agreed within 0.13 meV per atom in nine of ten, but about one magnetic run in fifty ended in another state."}}, "run_times": {"relaxation_and_ground_state": ["The learned potential PET-OMat, first guess at the structure, which DFT may not use (14 atoms): 10 s on 4 vCPUs (AMD EPYC).", "r²SCAN+rVV10 single point, 3 runs (14 atoms, spin-polarised): from 17 s (3×3×3 k-mesh) to 22 s (128 k-points, light settings) on 4 vCPUs (AMD EPYC), summing to 60 s.", "r²SCAN+rVV10 single point, 8 runs (spin-polarised): from 16 s (14 atoms, 5×5×5 k-mesh, light settings) to 60 s (28 atoms, 256 k-points) on 16 vCPUs (AMD EPYC), summing to 3.9 min.", "r²SCAN+rVV10 relaxation, 2 runs (spin-polarised): 22 s (14 atoms, 5×5×5 k-mesh, 5 steps) and 35 s (28 atoms, 64 k-points, 4 steps) on 16 vCPUs (AMD EPYC).", "r²SCAN+rVV10 single point with band energies (14 atoms, 8×8×8 k-mesh, bands at 47 k-points, spin-polarised): 39 s on 16 vCPUs (AMD EPYC).", "r²SCAN+rVV10 single point with density of states (14 atoms, 4×4×4 k-mesh, 8×8×8 k-mesh for the density of states, spin-polarised): 16 s on 16 vCPUs (AMD EPYC).", "r²SCAN+rVV10+SOC single point with density of states (14 atoms, 4×4×4 k-mesh, 8×8×8 k-mesh for the density of states): 76 s on 16 vCPUs (AMD EPYC).", "Together these used 1.9 vCPU-hours."]}}